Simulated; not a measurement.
{"formula": "La4Rh3Pt", "space_group": "Pmm2", "property": "electric field gradients and quadrupole couplings", "method": {"name": "r²SCAN", "program": "dft", "known_error": "These runs use's own PAW data, which differ from the ground state's."}, "notes": ["The gradients are for atoms at rest. Vzz is the tensor's principal value of largest size. A coupling is the size of eQVzz/h, for the isotope's tabulated quadrupole moment Q (Stone, IAEA, INDC(NDS)-0833, 2021). A site's number counts its element's sites in the structure's order.", "Spin–orbit coupling is left out, which can move the gradients at and beside Pt. In our tests it moved some heavy elements' by next to nothing, and Bi's in Bi₂Se₃ by over half.", "We haven't compared a gradient at Pt with measurement, so the known error doesn't cover it."], "caution": "Some of these results are doubtful; see the notes after them.", "values": {"sites": {"La1": {"Vzz_1e21_V_per_m2": 4.31, "asymmetry": 0.77, "isotope": "139La", "quadrupole_coupling_size_MHz": 21.5, "highest_NQR_line_MHz": 4.31}, "La2": {"Vzz_1e21_V_per_m2": -2.42, "asymmetry": 1.0, "isotope": "139La", "quadrupole_coupling_size_MHz": 12.1, "highest_NQR_line_MHz": 2.31}, "La3": {"Vzz_1e21_V_per_m2": -4.01, "asymmetry": 0.51, "isotope": "139La", "quadrupole_coupling_size_MHz": 20.0, "highest_NQR_line_MHz": 4.16}, "La4": {"Vzz_1e21_V_per_m2": 4.19, "asymmetry": 0.03, "isotope": "139La", "quadrupole_coupling_size_MHz": 20.9, "highest_NQR_line_MHz": 4.47}, "Rh1": {"Vzz_1e21_V_per_m2": 4.94, "asymmetry": 0.52}, "Rh2": {"Vzz_1e21_V_per_m2": 5.34, "asymmetry": 0.28}, "Rh3": {"Vzz_1e21_V_per_m2": 4.07, "asymmetry": 0.37}, "Pt": {"Vzz_1e21_V_per_m2": 21.3, "asymmetry": 0.74, "Vzz_axis": "along a"}}}, "structure": {"cell": {"a": 3.997, "b": 4.255, "c": 11.303}, "sites": [["La", "1a", 0, 0, 0], ["La", "1b", 0, 0.5, 0.2816], ["La", "1c", 0.5, 0, 0.5024], ["La", "1d", 0.5, 0.5, 0.7722], ["Rh", "1a", 0, 0, 0.7334], ["Rh", "1b", 0, 0.5, 0.5495], ["Rh", "1c", 0.5, 0, 0.2324], ["Pt", "1d", 0.5, 0.5, 0.0546]], "relaxed_in": "r²SCAN", "starting_structure": "a calculated one from the Alexandria database"}, "ground_state": {"method": "r²SCAN", "program": "dft", "energy_above_hull_meV_per_atom": 24, "magnetic_order": "none"}, "notes_on_the_results": {"notes": ["By Löwdin's projections in the DFT code, Pt's d orbitals hold 9.02 electrons, and dxy + dx²−y² − (dxz + dyz)/2 − dz² is −0.01, with z along the axis of Vzz. These counts move charge from anions to cations, so they compare only between sites with like neighbours, and to about 0.03 electron. A positive imbalance makes Vzz more positive, but uneven p orbitals, which aren't counted, often outweigh it.", "The gradient at Pt is what is left of large parts that cancel.", "At La1, La2, La3, La4, Rh1, Rh2 and Rh3, a coarser mesh of k-points may change the gradient by up to a quarter, or by 0.04 × 10²¹ V/m² where it is small.", "Where the asymmetry is near 1, Vzz's sign and axis say little."]}, "run_times": {"this_property": ["r²SCAN single point with electric field gradients (8 atoms, 2,040 k-points): 83 s on 16 vCPUs (Intel Xeon).", "r²SCAN single point with electric field gradients on a coarser k-mesh as a check (8 atoms, 968 k-points): 95 s on 4 vCPUs (Intel Xeon).", "r²SCAN single point (8 atoms, 432 k-points): 55 s on 4 vCPUs (AMD EPYC).", "Together these used 32 vCPU-minutes."]}}